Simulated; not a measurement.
{"material": "Fm-3m MgO(100) on Im-3m W(100)", "what": "A dielectric film's permittivity, and the inverse capacitance of its ideal interface, calculated in r²SCAN+rVV10", "check_against_measurements": "The interface capacitance from this method failed its check against measurements, so it is only an ideal, abrupt interface's and shouldn't be taken for a real device's. On six measured capacitors it did worse than guessing, being about 60 m²/F too low for two of amorphous Al₂O₃, for which sapphire stood in, and from 7 too low to 9 too high for the others. The permittivities were far better than guessing, but also missed the bars that were set beforehand: the static one through a few crystals with soft modes, and the electronic one narrowly.", "cell": {"method": "Both lattices are from r²SCAN+rVV10 in VASP, and the electrode is strained to fit the film. This is the pair's smallest fit, whose faces needn't be those that would grow. The learned potential PET-MAD, with D3's dispersion, relaxed 32 placings and chose the endings and how the two lie. r²SCAN+rVV10 in our DFT code then relaxed the stack to 0.01 eV/Å, within any symmetry that it nearly had, and with the electrode's last 3 Å held where that potential left it. The DFT runs have no spin. It wasn't searched for unstable modes, and nothing tests whether the two would react.", "film": {"bulk_lattice_lengths_A": [4.185, 4.185, 4.185], "atoms": 110, "thickness_between_outer_atoms_A": 21.2, "plane_at_the_interface_before_relaxing": "5 Mg and 5 O"}, "electrode": {"bulk_lattice_lengths_A": [3.159, 3.159, 3.159], "atoms": 28, "thickness_between_outer_atoms_A": 8.9, "plane_at_the_interface_before_relaxing": "4 W", "strain_in_the_plane": "+4.7% and +4.7%"}, "shortest_distance_across": "2.38 Å, from the electrode's W to the film's O"}, "definitions": "The permittivity is along the film's normal. For a film of thickness t, 1/C per area is t/(ε ε₀) plus this one interface's inverse capacitance, and a capacitor's other interface adds its own. t counts from where the film would begin if all its atoms had the density of its middle, and each Å by which that plane is moved into the film adds 11.29/ε m²/F. A negative value only means that the film acts thinner than t. The added oxide thickness is the same quantity in Å of SiO₂. The electrode's imperfect screening is included. A small part of that, the Fermi level's rise within its bands, was worked out from its levels outside the program. Here t counts from 1.33 Å above the electrode's highest atom. Our DFT code's own output counts t from the input's dielectric_boundary, midway between the two sides, and lacks that small part, so it prints another value.", "with_relaxed_ions": {"method": "r²SCAN+rVV10, on 4×4 k-points with 0.15 eV of Gaussian smearing. A charged sheet over the film draws in 3×10¹² holes per cm², and the values come from a straight line through the potential's change in the film. The ions relax in its field, at 0 K, with the film free along its normal and in shear but clamped in its plane. Constant forces cancel those that the first relaxation left. Electrons were tried first, with frozen ions, and gave no value.", "program": "Our DFT code (PAW, 500 eV)", "known_error": "The permittivity was a median of 4% from measurements at room temperature, on 39 crystals, but four of the five measured above 30 came out 18 to 110% too high. The inverse capacitance failed its check, and in trials on about 40 stacks a thicker film, a tighter relaxation or an electrode's finer k-mesh moved it by up to 0.8 m²/F, but for one that then fell into another structure.", "errors_from_the_lines_bend_and_any_leak_alone": {"permittivity": 0.03, "inverse_capacitance_m2_per_F": 0.04}, "static_permittivity": 9.84, "inverse_interface_capacitance_m2_per_F": -1.5, "added_oxide_thickness_A": -0.5}, "with_frozen_ions": {"method": "r²SCAN+rVV10, on 4×4 k-points with 0.15 eV of Gaussian smearing. A charged sheet over the film draws in 3×10¹² holes per cm², and the values come from a straight line through the potential's change in the film. The ions are frozen. Electrons were tried first, with frozen ions, and gave no value.", "program": "Our DFT code (PAW, 500 eV)", "known_error": "The permittivity was 5% too high on average, against 36 measured crystals. This inverse capacitance wasn't compared with measurements. A k-mesh twice as fine moved it by up to 0.3 m²/F on ten electrodes. VASP repeated it within 0.5 on five of the six stacks that had a value in both codes.", "errors_from_the_lines_bend_and_any_leak_alone": {"permittivity": 0.002, "inverse_capacitance_m2_per_F": 0.03}, "electronic_permittivity": 3.02, "inverse_interface_capacitance_m2_per_F": -0.2, "added_oxide_thickness_A": -0.1}, "bulk_crystal": {"method": "The dielectric response of the film's bulk crystal in r²SCAN+rVV10, along the film's normal, at 0 K and in a fixed cell", "program": "our DFT code", "known_error": "Against measurements, the electronic value was 5% too high on average (41 crystals). The static one was a median of 5% off (43), but up to 60% too high where a mode is soft, and over three times too high in rutile.", "pressure_at_this_lattice_GPa": 1.3, "static_permittivity": 9.38, "electronic_permittivity": 3.01}, "structure": {"about": "As relaxed above. The first 110 atoms are the film's.", "cell_in_the_plane_A": [[2.959, 5.918], [-5.918, 2.959]], "symbols": "Mg O Mg O Mg O Mg O Mg O Mg O Mg O Mg O Mg O Mg O Mg O Mg O Mg O Mg O Mg O Mg O Mg O Mg O Mg O Mg O Mg O Mg O Mg O Mg O Mg O Mg O Mg O Mg O Mg O Mg O Mg O Mg O Mg O Mg O Mg O Mg O Mg O Mg O Mg O Mg O Mg O Mg O Mg O Mg O Mg O Mg O Mg O Mg O Mg O Mg O Mg O Mg O Mg O Mg O Mg O W W W W W W W W W W W W W W W W W W W W W W W W W W W W", "positions_A": "-2.96 2.96 38.24; -1.48 4.44 38.28; -1.48 4.44 36.16; 0.00 2.96 36.15; -2.96 2.96 34.05; -1.48 4.44 34.06; -1.48 4.44 31.95; -2.96 2.96 31.95; 0.00 5.92 29.85; -1.48 4.44 29.85; -1.48 4.44 27.75; -2.96 5.92 27.75; -2.96 2.96 25.65; -1.48 4.44 25.65; -1.48 4.44 23.55; 0.00 2.96 23.55; -2.97 2.96 21.45; -1.49 4.43 21.45; -1.51 4.44 19.34; -2.99 2.97 19.35; -2.97 2.85 17.26; -1.56 4.37 17.16; -2.96 5.92 38.24; -1.48 7.40 38.28; -1.48 7.40 36.16; 0.00 5.92 36.15; -2.96 5.92 34.05; -1.48 7.40 34.06; -1.48 7.40 31.95; -2.96 5.92 31.95; -2.96 2.96 29.85; -1.48 7.40 29.85; -1.48 7.40 27.75; -2.96 8.88 27.75; -2.96 5.92 25.65; -1.48 7.40 25.65; -1.47 7.39 23.55; 0.00 5.91 23.55; -2.96 5.92 21.45; -1.47 7.39 21.45; -1.48 7.37 19.34; -2.96 5.92 19.31; -2.96 5.92 17.05; -1.41 7.31 17.16; 2.96 5.92 38.24; -4.43 4.44 38.28; -4.43 4.44 36.16; -2.96 2.96 36.15; 2.96 5.92 34.05; -4.43 4.44 34.06; -4.43 4.44 31.95; 0.00 0.00 31.95; -2.96 5.92 29.85; -4.44 4.44 29.85; -4.44 4.44 27.75; 0.00 2.96 27.75; 0.00 0.00 25.65; -4.44 4.44 25.65; -4.44 4.44 23.55; -2.96 2.96 23.55; -5.90 2.95 21.45; -4.44 4.45 21.45; -4.44 4.47 19.34; -5.88 2.95 19.35; 0.02 0.10 17.26; -4.50 4.52 17.16; 0.00 2.96 38.24; 1.48 4.44 38.28; 1.48 4.44 36.16; -2.96 5.92 36.15; 0.00 2.96 34.05; 1.48 4.44 34.06; 1.48 4.44 31.95; 0.00 2.96 31.95; -2.96 8.88 29.85; 1.48 4.44 29.85; 1.48 4.44 27.75; 0.00 5.92 27.75; 0.00 2.96 25.65; 1.48 4.44 25.65; 1.49 4.44 23.55; -2.96 5.92 23.55; 0.01 2.97 21.45; 1.49 4.44 21.45; 1.51 4.44 19.34; 0.02 3.00 19.35; -0.10 2.97 17.26; 1.57 4.51 17.16; 0.00 5.92 38.24; -1.48 1.48 38.28; -1.48 1.48 36.16; 2.96 5.92 36.15; 0.00 5.92 34.05; -1.48 1.48 34.06; -1.48 1.48 31.95; 0.00 5.92 31.95; 0.00 2.96 29.85; -1.48 1.48 29.85; -1.48 1.48 27.75; -2.96 2.96 27.75; 0.00 5.92 25.65; -1.48 1.48 25.65; -1.48 1.48 23.55; 2.97 5.92 23.55; 0.00 5.90 21.45; -1.48 1.48 21.45; -1.48 1.48 19.40; -0.01 5.88 19.35; 0.11 5.90 17.26; -1.48 1.48 17.47; -2.22 3.70 6.00; -1.48 1.48 7.26; -2.22 3.70 8.89; -1.48 1.48 10.39; -2.20 3.69 11.89; -1.48 1.48 13.55; -0.91 6.92 14.87; -0.74 6.66 6.00; 0.00 4.44 7.26; -0.74 6.66 8.89; 0.00 4.44 10.36; -0.73 6.67 11.89; 0.00 4.44 13.42; -1.95 3.87 14.87; 0.74 2.22 6.00; -4.43 2.96 7.26; 0.74 2.22 8.89; -4.43 2.96 10.36; 0.74 2.21 11.89; -4.43 2.96 13.42; 1.96 5.00 14.87; 2.22 5.18 6.00; -2.96 5.92 7.26; 2.22 5.18 8.89; -2.96 5.92 10.38; 2.21 5.18 11.89; -2.96 5.92 13.50; 0.92 1.96 14.87"}, "run_times": ["structure search with the learned potential PET-MAD and D3 (138 atoms): 185 s on 16 vCPUs (AMD EPYC).", "r²SCAN+rVV10 relaxation of the stack in our DFT code (138 atoms): 180 s on 16 vCPUs (AMD EPYC).", "r²SCAN+rVV10 gating of the stack with frozen ions in our DFT code, 2 runs (138 atoms): 296 to 345 s each on 16 vCPUs (AMD EPYC).", "r²SCAN+rVV10 gating of the stack with relaxed ions in our DFT code (138 atoms): 1,484 s on 16 vCPUs (AMD EPYC).", "r²SCAN+rVV10 dielectric response of the bulk crystal in our DFT code (2 atoms): 12 s on 16 vCPUs (AMD EPYC)."]}